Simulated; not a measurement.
{"formula": "Y2Rh5AgB2", "space_group": "P4/mbm", "property": "orbital make-up of the electronic states", "method": {"name": "r²SCAN, with Löwdin's projections of the states", "program": "our DFT code", "known_error": "In our tests on 61 crystals, our DFT code and VASP agreed within 0.05 eV on a centre and 1 point on a share nine times in ten, but another choice of orbitals often changes a share by 10 to 60% of itself, and typically moves a centre by 0.1 eV, or by 0.3 for an early metal's d and 0.7 for a metal's p."}, "notes": ["Our DFT code projects the states on free atoms' orbitals, made orthogonal by Löwdin's method, and our own script averages over energy, so counts and shares are approximate.", "A shell's centre is the mean energy of the middle 80% of its filled states, over all its element's atoms, and its marks are the means around their 10% and 90% points. Its count includes its share of the bonds, so a formally empty shell has one too.", "Energies are from the Fermi level, and states are counted down to −12 eV, or −17 for Y 4d and B 2p. A shell may have gaps between its marks, so its centre is a mean and needn't be a level. Weight in a distant band can pull a mark far out, and the centre too.", "Densities of states are of both spins, and are converged to about 5%, except beside narrow peaks and in dips. Those at the Fermi level are averaged over about 0.1 eV, so beside a steep edge they take in its tail.", "The rest of the states lies in shells that aren't named, such as most elements' outer s, or in no orbital, as between the atoms. Most metals' empty p shells aren't projected on, so their neighbours' counts and shares take in part of that weight.", "The d shell of Y is wide enough to take in part of the neighbours' states, so its weight in the filled states and at the Fermi level can be too high."], "values": {"filled_shells": {"Y 4d": {"electrons_per_atom": 2.0, "centre_eV": -3.09, "lower_mark_eV": -6.2, "upper_mark_eV": -0.9}, "Rh 4d": {"electrons_per_atom": 8.3, "centre_eV": -2.71, "lower_mark_eV": -5.0, "upper_mark_eV": -1.0}, "Ag 4d": {"electrons_per_atom": 9.8, "centre_eV": -4.53, "lower_mark_eV": -5.4, "upper_mark_eV": -2.4}, "B 2p": {"electrons_per_atom": 2.4, "centre_eV": -4.08, "lower_mark_eV": -5.8, "upper_mark_eV": -1.1}}, "states_at_the_fermi_level_per_eV_per_atom": 0.44, "mean_states_per_eV_per_atom_in_ranges_from_the_fermi_level": {"−1.5 to 0 eV": 0.79, "−0.3 to 0 eV": 0.48, "0 to 0.3 eV": 0.48, "0 to 1.5 eV": 0.35}, "shares_at_the_fermi_level_percent": {"Rh 4d": 55, "Y 4d": 14, "B 2p": 11, "Ag 4d": 3, "the rest": 18}, "states_at_the_fermi_level_per_eV_per_atom_of_its_element": {"Y 4d": 0.3, "Rh 4d": 0.48, "Ag 4d": 0.11, "B 2p": 0.25}}, "structure": {"cell": {"a": 9.558, "c": 3.197}, "sites": [["Y", "4g", 0.1765, 0.6765, 0], ["Rh", "2c", 0, 0.5, 0.5], ["Rh", "8j", 0.0706, 0.2267, 0.5], ["Ag", "2a", 0, 0, 0], ["B", "4g", 0.3772, 0.8772, 0]], "relaxed_in": "r²SCAN", "starting_structure": "a calculated one from the Alexandria database"}, "ground_state": {"method": "r²SCAN", "program": "our DFT code", "energy_above_hull_meV_per_atom": 74, "magnetic_order": "none"}, "notes_on_the_results": {"notes": ["Within 1.5 eV of the Fermi level the density of states, per eV and atom and averaged over about 0.1 eV, is highest (1.64) at −1.45 eV. It stays above half of that from −2.98 to −1.02 eV, which reaches beyond those 1.5 eV. Within 1.5 eV of the Fermi level it is lowest (0.17) at +0.85 eV."]}, "run_times": {"this_property": ["Our DFT code, r²SCAN single point with density of states (20 atoms, 176 k-points, 1,029-point k-mesh for the density of states): 72 s on 16 vCPUs (Intel Xeon)."]}}